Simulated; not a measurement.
{"formula": "RuSbTe", "space_group": "P2_1/c", "property": "surface energy and band edges", "of": {"face": "(0 1 0)", "termination": "SbTe, with 2 Ru at 0.90 Å beneath it as cut"}, "method": {"name": "r²SCAN on a slab, with HSE06 for the band edges that are marked so", "program": "dft", "known_error": "In our tests on ten faces, ionisation energies were on average 0.4 eV off in HSE06 and 0.8 in r²SCAN, and up to 1.1 and 1.7 too low (MgO), and seven faces' affinities 0.3 and 0.4 eV off on average, and up to 0.9 and 1.2; the surface energy is untested."}, "notes": ["The band edges are the crystal's own, and leave out the face's states in the gap.", "The slab is bare and stoichiometric. A learned potential (PET-OMat) chose its cut and starting positions, from which r²SCAN relaxed it, with its middle held. A reconstruction may have been missed.", "The values leave out spin–orbit coupling."], "caution": "The crystal's structure or ground state is in some doubt; see the notes after the results.", "values": {"surface_energy_J_per_m2": 1.01, "ionisation_energy_eV": 4.91, "electron_affinity_eV": 4.22, "ionisation_energy_hse06_eV": 5.12, "electron_affinity_hse06_eV": 4.05, "gap_at_face_eV": 0.24, "filled_surface_states_above_valence_top_eV": 0.27, "empty_surface_states_below_conduction_bottom_eV": 0.19, "tensile_surface_stress_averaged_over_directions_N_per_m": 0.2, "outer_atoms_move_out_from_slab_middle_A": {"Te": 0.07, "Sb": -0.04}}, "structure": {"cell": {"a": 6.648, "b": 6.565, "c": 6.712, "beta": 113.97}, "sites": [["Ru", "4e", 0.2233, 0.0003, 0.2062], ["Sb", "4e", 0.3591, 0.1396, 0.618], ["Te", "4e", 0.1538, 0.635, 0.3201]], "relaxed_in": "r²SCAN", "starting_structure": "a calculated one from the Materials Project", "slab": {"atoms": 36, "thickness_A": 19.7, "surface_cell": {"a": 6.65, "b": 6.71, "gamma": 114.0}}}, "ground_state": {"method": "r²SCAN", "program": "dft", "energy_above_hull_meV_per_atom": 18, "magnetic_order": "none"}, "notes_on_the_results": {"notes": ["The band edges in HSE06 rest on its gap for the crystal, of 1.07 eV. In our tests on eight semiconductors of Ru or Ir, HSE06's gaps were 0.3 eV wider than measured on average, and r²SCAN's were the nearer in six.", "The cut breaks 4.9 Ru–Sb (2.68 Å) and 4.9 Ru–Te (2.62 Å) bonds per nm², besides 4.9 Sb–Te (3.43 Å) contacts, for the two new faces together.", "The remaining notes are on the crystal's structure and ground state.", "The crystal lies 18 meV per atom above another structure of this formula, one from our own calculations in space group P2_1/c too but with its atoms arranged differently.", "Without spin–orbit coupling, a narrow gap in r²SCAN of a compound of Sb, Te, Hg or Tl can be too wide as well as too narrow."]}, "run_times": {"this_property": ["The learned potential PET-OMat, first guess at the structure, which DFT may not use (12 atoms): 12 s on 4 vCPUs (AMD EPYC).", "The learned potential PET-OMat, screening and relaxations of candidate slabs, 3 runs (at most 128 atoms): from 41 s (1 face) to 2.5 min (14 faces) on 16 vCPUs, summing to 4.4 min.", "r²SCAN relaxation in a fixed cell (24 atoms, 16 k-points, cell with vacuum, 7 steps): 4 s on one H100 GPU.", "r²SCAN relaxation in a fixed cell (24 atoms, 36 k-points, cell with vacuum, 6 steps): 2.9 min on 4 vCPUs (Intel Xeon 6975P-C).", "r²SCAN relaxation in a fixed cell (36 atoms, 36 k-points, cell with vacuum, 6 steps): 59 s on 16 vCPUs (AMD EPYC).", "r²SCAN single point, 2 runs (81 k-points, cell with vacuum): 36 s (36 atoms) and 48 s (24 atoms) on 16 vCPUs.", "r²SCAN single point (12 atoms, 891 k-points): 3 s on one H100 GPU.", "r²SCAN single point, 2 runs (12 atoms): 17 s (150 k-points) and 66 s (891 k-points) on 4 vCPUs.", "HSE06 single point with band energies (12 atoms, 64 k-points, bands at 4 k-points): 46 s on 16 vCPUs (AMD EPYC).", "HSE06 single point (12 atoms, 64 k-points): 2.1 min on 16 vCPUs (AMD EPYC).", "r²SCAN single point with band energies (12 atoms, 64 k-points, bands at 1 k-point): 16 s on 4 vCPUs (AMD EPYC).", "r²SCAN single point with band energies (36 atoms, 25 k-points, bands at 20 k-points, cell with vacuum): 69 s on 16 vCPUs (AMD EPYC).", "r²SCAN single point, 2 runs (24 atoms, cell with vacuum): 24 s (12 k-points) and 26 s (9 k-points) on 4 vCPUs (AMD EPYC).", "r²SCAN single point, 3 runs (cell with vacuum): from 18 s (24 atoms, 25 k-points) to 59 s (24 atoms, 81 k-points) on 16 vCPUs (AMD EPYC), summing to 1.9 min.", "HSE06 single point, 2 runs (24 atoms, cell with vacuum): 58 s (9 k-points) and 68 s (12 k-points) on 16 vCPUs (AMD EPYC).", "r²SCAN relaxation in a fixed cell, 4 runs (cell with vacuum): from 25 s (24 atoms, 16 k-points, 6 steps) to 83 s (24 atoms, 16 k-points, 15 steps) on 16 vCPUs (AMD EPYC), summing to 3.1 min.", "r²SCAN single point with band energies (12 atoms, 72 k-points, bands at 1 k-point): 13 s on 4 vCPUs (Intel Xeon 6975P-C).", "Together these used 5.2 vCPU-hours and 8 s of an H100.", "These runs were for 3 cuts of its faces together."]}}